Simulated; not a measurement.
{"step": "Ru(cymene)(tmm)* → Ru(cyclo[C(CH(CH3)2)CHCHC(CH2)CHCH])(tmm)* + H*", "covered_by": "tmm*, 3 in the cell, or 1.9 a nm²", "abbreviations": {"tmm": "trimethylenemethane, C4H6", "cymene": "p-cymene, C10H14"}, "face": "Ru(0001)", "about": "Part of a network of reactions for the thermal atomic layer deposition of Ru on itself. The slab was cut from the crystal at rev-vdW-DF2's lattice (a = 2.711, c = 4.276 Å), and is 6.4 Å thick, with its lowest 50% of atoms held. In rev-vdW-DF2's tests of this slab with Cl, CO and an adatom, a finer k-mesh than the energies' moved an energy of adsorption by up to 0.01 eV (0.5%), a wider cell (where the site was the same) by 0.01 eV (0.6%), and more held layers by 0.07 eV (3.3%), where the percentages are of those energies' mean size.", "method": "Plane-wave PAW DFT in our DFT code. rev-vdW-DF2 made the structures and vibrations, from starts that learned potentials proposed, and r²SCAN+rVV10, optB88-vdW and RPBE are single points on those structures. optB88-vdW is close kin to rev-vdW-DF2, so their agreement shows little. RPBE has no dispersion, so it binds large fragments too weakly, to the slab and to each other. A star marks what is adsorbed. Energies are electronic, with no zero-point energy unless they say so. PET-MAD ran with D3 dispersion. The slab is Ru100, with its lowest 50 atoms held, in a cell of 1.59 nm² by 25 Å, with a dipole correction. Its k-mesh is 2×2 shifted for structures and 3×3 shifted for energies, which are extrapolated from a Gaussian smearing of 0.2 eV. Each energy had a search for lower electronic states. rev-vdW-DF2's also tested for a magnet, and the other methods have spin only where it found one. In a bond or a structure the slab's atoms are marked (s) and the layer's (l), and z is from the slab's highest atom under the layer alone. Atoms count as bonded within 1.22 times the sum of their covalent radii plus 0.1 Å, and hollows of different stacking aren't told apart. Wavenumbers are with the slab held still, so by the reduced mass the stretch of a bond to one of its atoms is too low, by up to about half where that atom is much the lighter. The layer is held still too, so the stretch of a heavy atom's bond to one of its light atoms can be several times too low. The layer's copies are spectators, and whatever the equation names is added to them. Every structure has that same count, which stay whole on the slab but are arranged anew, and its energy is taken against the layer alone, as its own search arranged it, which needn't be the lowest way. What is added can squeeze the spectators into the rest of a small cell, which can cost more than on a wide face at this coverage. Only a metal atom that is added, bare or in a complex, may bond to spectators, and not if one of its ligands is their like. Any other bond to one counts as another species, and so as another step. Whether such a layer would form, or last at a process's temperature, isn't tested here. Each reactant and product is at its lowest found, in a cell of its own with the whole layer. But Ru(cymene)(tmm)* was sought by landing the free molecule, so a lower form may lie behind a barrier. A path may pass through such a form, and the values still count from the given one.", "the_layer_alone_in_rev-vdW-DF2": {"copies_by_their_bonds": {"C to 1 Ru (×3)": 3}}, "search": "The learned potential PET-MAD began 18 scans and 40 guesses with the bonds half made, tried tops in 64 further arrangements of the spectators, and refined the lowest. DFT tried 3 of its lowest paths, and a lower one may exist. Moves between sites, of the spectators too, are taken to be faster than the step.", "known_errors": ["Against 15 barriers of small molecules on Ru, Rh, Ir and NiAl, derived from measurements (three are those of functionals that match molecular beams, one of them RPBE), the mean absolute error was 0.41 eV (46% of the mean size) in rev-vdW-DF2, 0.50 (55%) in r²SCAN+rVV10, 0.35 (39%) in optB88-vdW and 0.16 (18%) in RPBE. On average rev-vdW-DF2 put the 7 from the gas 0.56 eV (77%) too low, the 5 splittings on the surface 0.29 eV (31%) too low and the 3 recombinations 0.28 eV (22%) too high. In rev-vdW-DF2, 29 differences between them of over 0.2 eV (0.87 on average) were 58% off, and 86% had the right sign. So rev-vdW-DF2 missed our pass mark (0.2 eV and 25%, with differences under 50% off and 85% right in sign). RPBE met it. Trends between faces are barely tested. No measured case had a halogen, a precursor or a large ligand, or was on Mo or a silicide.", "In all 26 whole reactions that were checked against tabulated enthalpies (of metal halides, carbonyls and RuO₄), all four methods put the way from the gaseous precursor to the film too far uphill, by a mean 1.6 to 1.9 eV a molecule (47% to 57% of the mean size). Their spread doesn't show this error, and how it's shared among the steps is unknown.", "That check is of clean faces. Among spectators only two values were checked, water's binding among O on Ru and CO's barrier to burning among O on Rh (with 0.44 of a layer, against the measured 0.5), and the mean absolute error was 0.18 eV (20% of the mean size) in rev-vdW-DF2, 0.33 (37%) in r²SCAN+rVV10, 0.18 (21%) in optB88-vdW and 0.27 (30%) in RPBE. These are too few for a pass.", "A lower arrangement may exist. A fragment that is no step's reactant has seldom had such a start.", "Of 161 random states and tops on covered faces, a search twice as long from another seed found one lower by over 0.1 eV for 29 (18%), by 1.12 eV at most, and only a higher one for 25. It found one for 1 of the 2 that had none.", "In 14 random cases with no spin in the narrower cells, VASP's r²SCAN+rVV10 gave the saddles' heights over their two ends within 0.008 eV of this program's on average (1.0% of their mean size), and 0.04 eV at worst."], "outcome": "The top is a saddle that was converged on DFT's forces, with a negative curvature along its mode. DFT relaxations from its two sides gave the structures before and after it. Those could stop at 0.05 eV/Å, so either may be a shelf and no true minimum.", "top_above_the_reactants_eV": {"covered": {"rev-vdW-DF2": 0.69, "r²SCAN+rVV10": 0.44, "optB88-vdW": 1.12, "RPBE": 2.8, "range": "2.36 eV, 187% of their mean size (0.68 eV without RPBE)"}, "clean": {"rev-vdW-DF2": 0.33, "r²SCAN+rVV10": 0.34, "optB88-vdW": 0.41, "RPBE": 0.38}}, "top_above_the_free_molecule_eV": {"covered": {"rev-vdW-DF2": -0.29, "r²SCAN+rVV10": -0.75, "optB88-vdW": -0.17, "RPBE": 3.44, "range": "4.19 eV, 360% of their mean size (0.58 eV without RPBE)", "signs": "differ, but only by RPBE's"}, "clean": {"rev-vdW-DF2": -1.46, "r²SCAN+rVV10": -1.94, "optB88-vdW": -1.32, "RPBE": 1.42}}, "rise_of_the_top_from_the_clean_face_eV": {"rev-vdW-DF2": 1.17, "r²SCAN+rVV10": 1.19, "optB88-vdW": 1.16, "RPBE": 2.03, "range": "0.87 eV, 63% of their mean size (0.03 eV without RPBE)", "signs": "agree"}, "rates": {"about": "By transition-state theory, at kT/h over the highest in free energy of the top and the two sides, with no tunnelling, diffusion or count of equivalent paths. Where two fragments meet, a constant is per site, and is to be multiplied by both coverages. The adsorbate's atoms vibrate harmonically on a rigid slab, with imaginary modes and those under 50 cm⁻¹ raised to that, which understates the entropy of what is loosely bound. They leave out the layer's own vibrations and the entropy of its arrangements. The products apart have no energy here, so no rise to them is counted.", "°C": [200, 300, 400], "forward": {"rev-vdW-DF2_zero_point_change_to_the_top_eV": -0.22, "rev-vdW-DF2_prefactor_over_the_top_at_300_°C_per_s": "3.0e+11", "log10_rate_constant_per_s": {"rev-vdW-DF2": [6.4, 7.3, 8.0], "r²SCAN+rVV10": [9.1, 9.6, 9.9], "optB88-vdW": [1.8, 3.6, 4.8], "RPBE": [-16.1, -11.2, -7.8], "range": [25.2, 20.8, 17.7], "range_without_RPBE": [7.3, 6.0, 5.1]}}, "from_the_gas": {"about": "Of an ideal gas that is trapped at every collision, and then either leaves or takes this step, on 15 sites a nm². It assumes a free way to where the path begins, which may be a ready hole in the layer, so the real chance may be orders of magnitude lower.", "collisions_per_site_and_s_at_10_Pa": [4700.0, 4300.0, 4000.0], "log10_chance_per_collision_if_the_way_in_is_free": {"rev-vdW-DF2": [-1.7, -2.4, -2.9], "r²SCAN+rVV10": [0.0, 0.0, -0.1], "optB88-vdW": [-3.1, -3.5, -3.8], "RPBE": [-41.5, -35.3, -30.9], "range": [41.5, 35.3, 30.8], "range_without_RPBE": [3.1, 3.5, 3.7]}}}, "in_rev-vdW-DF2": {"apart": {"Ru(cymene)(tmm)*": "no bond to the slab"}, "along_the_path": {"before": {"eV_against_the_top_on_the_structures_mesh": -0.24, "parting_C12–H15_Å": 1.13, "bonded": "H to 1 Ru; C to 1 Ru (×4)"}, "top": {"eV_against_the_top_on_the_structures_mesh": 0.0, "parting_C12–H15_Å": 1.44, "bonded": "C to 1 Ru (×4); H to 1 Ru"}, "after": {"eV_against_the_top_on_the_structures_mesh": -0.7, "parting_C12–H15_Å": 2.38, "bonded": "C to 1 Ru (×4); H to 3 Ru"}}, "at_the_top": {"bonds_to_the_slab_Å": {"C12–Ru(s)": [2.3], "H15–Ru(s)": [1.69], "C17–Ru(s)": [2.25], "C21–Ru(s)": [2.44], "C34–Ru(s)": [2.23]}, "own_bonds_Å": {"Ru1–C2": 2.18, "Ru1–C5": 2.03, "C2–C5": 1.44, "Ru1–C6": 2.17, "C5–C6": 1.44, "Ru1–C9": 2.17, "C5–C9": 1.44, "Ru1–C16": 2.25, "C12–C16": 1.48, "Ru1–C17": 2.3, "C16–C17": 1.47, "Ru1–C19": 2.28, "C17–C19": 1.47, "Ru1–C21": 2.33, "C19–C21": 1.46, "C21–C22": 1.53, "C22–C24": 1.53, "C22–C28": 1.52, "Ru1–C32": 2.25, "C21–C32": 1.44, "Ru1–C34": 2.31, "C16–C34": 1.46, "C32–C34": 1.45}, "bader_charge_e": -0.26, "bader_charges_e": {"Ru1": 0.66, "C2": -0.14, "C5": -0.07, "C6": -0.14, "C9": -0.14, "C12": -0.1, "C16": -0.09, "C17": -0.18, "C19": -0.14, "C21": -0.13, "C22": 0.08, "C24": 0.03, "C28": 0.01, "C32": -0.13, "C34": -0.18}, "work_function_eV": {"the_layer_alone": 4.32, "with_it": 3.85}, "wavenumbers_cm-1": "868i 42 54 72 84 87 112 113 123 137 146 176 204 209 238 248 268 290 306 345 354 358 371 377 382 417 422 436 457 466 488 531 571 583 657 690 728 734 747 753 760 772 799 817 826 871 876 879 889 902 931 937 941 971 989 1007 1009 1018 1077 1082 1098 1110 1126 1159 1180 1216 1249 1261 1283 1301 1331 1332 1342 1358 1363 1392 1402 1410 1419 1426 1442 1444 1445 1447 1454 1833 2630 2841 2952 2956 2958 3001 3013 3021 3026 3031 3035 3052 3075 3084 3105 3108 3121 3127 3161", "to_the_nearest_spectators_Å": ["H14–H(l) 1.74", "H35–H(l) 1.82", "H30–H(l) 2.01"], "structure_Å": "Ru1 0.00 0.00 4.05; C2 -0.80 0.99 5.82; H3 -0.64 2.07 5.83; H4 -1.79 0.67 6.15; C5 0.32 0.13 6.06; C6 0.06 -1.27 5.82; H7 -0.91 -1.68 6.12; H8 0.89 -1.98 5.84; C9 1.54 0.60 5.46; H10 1.75 1.67 5.48; H11 2.42 -0.05 5.45; C12 2.42 1.27 2.31; H13 2.32 2.12 3.00; H14 3.21 0.62 2.68; H15 3.03 2.23 1.44; C16 1.13 0.57 2.20; C17 1.01 -0.89 2.19; H18 1.86 -1.50 2.48; C19 -0.32 -1.49 2.36; H20 -0.36 -2.56 2.57; C21 -1.55 -0.71 2.46; C22 -2.89 -1.29 2.94; H23 -3.61 -1.14 2.09; C24 -3.50 -0.55 4.14; H25 -4.51 -0.94 4.33; H26 -3.58 0.53 3.98; H27 -2.89 -0.72 5.04; C28 -2.85 -2.78 3.22; H29 -2.13 -3.02 4.02; H30 -2.59 -3.36 2.31; H31 -3.85 -3.13 3.54; C32 -1.38 0.72 2.42; H33 -2.24 1.36 2.60; C34 -0.10 1.36 2.19; H35 -0.02 2.41 2.46; Ru(s) 2.69 1.38 0.02; Ru(s) 1.32 -1.01 -0.04; Ru(s) -1.39 -1.00 0.04; Ru(s) -0.05 1.41 -0.04; H(l) 3.77 -1.02 2.69; H(l) 1.26 3.67 2.69; H(l) -1.11 -4.69 2.57"}}, "notes": ["Ru(cymene)(tmm)* is bound differently on the clean face (C to 1 Ru (×3); H to 1 Ru), so the two faces' values are of unlike states.", "In RPBE the reactant lies above the free molecule at this structure, so barriers and rates from that state mean little there."], "doubts": ["The barrier to getting through the layer from the gas has no estimate here, and may be what limits this step."], "run_times": ["a search for a fragment's layers with the learned potential PET-MAD (180 atoms): 4,801 s on 16 vCPUs (Intel Xeon).", "anneals by molecular dynamics, and relaxations with a learned potential, and not DFT (130 atoms): 103 s on one shared H100.", "relaxations with a learned potential, and not DFT (130 atoms): 1 s on one shared H100.", "rev-vdW-DF2 relaxation of a slab in our DFT code, 4 runs (130 atoms): 121 to 221 s each on 16 vCPUs (AMD EPYC).", "rev-vdW-DF2 single point on a slab in our DFT code, with a search for lower electronic states, 3 runs (130 to 165 atoms): 81 to 1,088 s each on 16 vCPUs (AMD EPYC, Intel Xeon).", "a search for a fragment's poses with the learned potential PET-MAD (135 atoms): 1,266 s on 16 vCPUs (AMD EPYC).", "a search for a step's saddles with the learned potential PET-MAD, 2 runs (135 to 165 atoms): 866 to 3,017 s each on 16 vCPUs (AMD EPYC, Intel Xeon).", "a search for a fragment's poses among spectators with the learned potential PET-MAD (165 atoms): 619 s on 16 vCPUs (AMD EPYC).", "rev-vdW-DF2 search for a saddle and its ends in our DFT code, with the learned potential PET-MAD choosing the steps (165 atoms): 3,833 s on 16 vCPUs (AMD EPYC).", "r²SCAN+rVV10 single point on a slab in our DFT code, with a search for lower electronic states, 2 runs (130 to 165 atoms): 1,021 to 1,290 s each on 16 vCPUs (Intel Xeon).", "optB88-vdW single point on a slab in our DFT code, with a search for lower electronic states, 2 runs (130 to 165 atoms): 166 to 251 s each on 16 vCPUs (AMD EPYC, Intel Xeon).", "RPBE single point on a slab in our DFT code, with a search for lower electronic states, 2 runs (130 to 165 atoms): 141 to 352 s each on 16 vCPUs (Intel Xeon).", "rev-vdW-DF2 force constants of an adsorbate by finite differences in our DFT code, 6 runs (165 atoms): 1,012 to 3,032 s each on 16 vCPUs (AMD EPYC, Intel Xeon)."]}